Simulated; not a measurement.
{"formula": "Mg4Ta2O9", "space_group": "P-3c1", "property": "point defect", "of": {"defect": "Mg vacancy", "site": ["Mg", "4d", "1/3", "2/3", 0.0162]}, "method": {"name": "HSE06 supercell at one k-point, with the atoms relaxed from where r²SCAN left them after a search in PBEsol, and corrected for its size, with r²SCAN's changes of energy in a larger supercell of 270 atoms", "program": "VASP 6.6.1, with our DFT code for the band gap and the permittivities, and pydefect 0.10.1 for the correction", "known_error": "This sort of defect wasn't checked systematically, but donors' levels deeper than 0.1 eV were 0.3 eV from measured ones on average, and anion vacancies' 0.5 eV; it binds localised holes less deeply than our study in r²SCAN, by up to 2 eV in the widest gaps; those tests had no larger supercell and no relaxation in the hybrid."}, "notes": ["At a charge of 0 or above, the vacancy's holes can bond the anions around it in many ways. So further starting structures brought those anions together, or moved one towards the empty site. The most promising new structures, if any, were also relaxed in r²SCAN, and count where it finds them clearly lower. A still lower one isn't ruled out.", "Only the nearest neighbours are listed, so longer bonds may be left out. An element's sites are numbered in the order in which the structure lists them.", "The remaining notes are on the crystal's structure and ground state.", "In a wide-gap oxide of Ti, V, Nb, Ta, Mo or W, the gap in r²SCAN is typically 0 to 15% below the measured edge of absorption, by our tests."], "structure": {"cell": {"a": 5.156, "c": 14.03}, "sites": [["Mg", "4d", "1/3", "2/3", 0.0162], ["Mg", "4d", "1/3", "2/3", 0.3094], ["Ta", "4c", 0, 0, 0.1426], ["O", "6f", 0.2885, 0, 0.25], ["O", "12g", 0.0287, 0.3467, 0.9153]], "relaxed_in": "r²SCAN", "starting_structure": "a measured one from the Crystallography Open Database"}, "values": {"host_band_gap_eV": 6.04, "stable_charges": null, "transition_levels": [{"charges": "+3/+2", "above_valence_band_eV": 0.76, "below_conduction_band_eV": 5.29}, {"charges": "+2/+1", "above_valence_band_eV": 0.93, "below_conduction_band_eV": 5.11}, {"charges": "+1/0", "above_valence_band_eV": null, "below_conduction_band_eV": null}, {"charges": "0/-2", "above_valence_band_eV": null, "below_conduction_band_eV": null}]}, "ground_state": {"method": "r²SCAN", "program": "our DFT code", "energy_above_hull_meV_per_atom": 0, "magnetic_order": "none"}, "notes_on_the_results": {"notes": ["Charges from +4 to −2 were calculated, in a supercell of 120 atoms whose images lie 10.3 Å apart. There, at one mean-value k-point, away from Γ, VASP relaxed 94 defect structures with PBEsol, and then, with r²SCAN, the best at each charge that the defect held. A relaxation stops, often at its first step in the second functional, once it is predicted to gain under 4 meV more in the first or 8 meV in the second, and that gain is counted. One that runs out of steps may have up to 50 meV left. The size correction (after Kumagai and Oba) uses a static permittivity of 11.4 to 12.9 by axis. Each of two sites of Mg had its own search through the charges. The numbers here are for the site Mg1, on which the defect costs least in r²SCAN, to within 0.1 eV, in mid-gap.", "VASP then relaxed the perfect cell and eight of the defect's structures in HSE06, on the same lattice. The perfect cell's atoms moved by up to 0.01 Å, which gained 0.09 eV, and the defect's structures were given the same moves beforehand. The valence-band top is the perfect cell's highest level, moved by r²SCAN's step from its k-point to the true top. The gap of 6.04 eV is HSE06's by our DFT code on r²SCAN's structure, plus the 0.09 eV by which relaxing widened it at the cell's k-point. These values leave out spin–orbit coupling, which narrows the ground state's gap by 0.06 eV.", "The study in r²SCAN has these doubts. The closed shell at a charge of 0 came out unstable beside a stable open one, from whose structure it wasn't started. So a lower form or spin of it may have been missed, and its energy and levels aren't settled. A separate search, for the crystal's neutral vacancies, which our DFT code relaxed from a learned potential's guesses, found this defect lower without the larger supercell, with a formation energy at the valence-band top of 4.19 eV at a charge of 0, though perhaps on another site. So a stable charge or a level may be missing or wrong here. By this method a hole also traps itself in the perfect crystal, by 0.86 eV, so no more than the rest of its depth binds it to the defect. The hybrid started only from its structures, so a level beside a charge of 0 isn't settled here either.", "With r²SCAN, VASP also relaxed the states that are stable or nearly so in a larger supercell, of 270 atoms whose images lie 15.5 Å apart, and corrected them likewise. That changed their energies by +0.12 eV at +2, +0.13 eV at +1, +0.01 eV at 0, −0.02 eV at −1 and +0.01 eV at −2. HSE06 wasn't run in that cell, and its energies at those charges are given the same changes.", "As the Fermi level rises through the gap, the defect's charge seems to go from +3 to +2, then +1, then 0, then −2. (+3/+2) lies 0.76 eV above the valence-band top and 5.29 eV below the conduction-band bottom. (+2/+1) lies 0.93 eV above the valence-band top and 5.11 eV below the conduction-band bottom. (+1/0) isn't settled, and came out 1.03 eV above the valence-band top and 5.01 eV below the conduction-band bottom. (0/−2) isn't settled, and came out 1.25 eV above the valence-band top and 4.79 eV below the conduction-band bottom. It takes more than one electron at once, but there the charge −1 lies 0.08 eV higher, so near that a negative U isn't shown.", "Counting from the valence-band top, the study from r²SCAN's energies, in HSE06's gap of 5.95 eV on r²SCAN's structure, has (+2/+1) at 0.85 eV; (+1/−1) unsettled at 0.86 eV; (−1/−2) at 1.62 eV. That study's energy at a charge of −1 isn't plain r²SCAN's, whose self-interaction tends to spread a carrier. The trapped hole's energy is taken from its orbital, as calculated in the same structure without that carrier. Not all of that study's levels are settled.", "At a charge of −2, its 6 nearest O (at first 2.07 to 2.15 Å away) move about 0.15 Å outwards. At a charge of 0, its 6 nearest O (at first 2.07 to 2.15 Å away) move by up to 0.2 Å outwards and 0.3 Å inwards, and two O have formed a bond of 1.47 Å. At a charge of +1, with one unpaired electron and 93% of the atoms' spin on two O, one O atom nearby moves 1.0 Å, and then has 1 O at 1.32 Å, while one other O atom moves 0.7 Å. At a charge of +2, one O atom nearby moves 2.0 Å, into the empty site, and then has 2 O at 1.40 to 1.46 Å. At a charge of +3, with one unpaired electron and 67% of the atoms' spin on one O, one O atom nearby moves 2.1 Å, into the empty site, and then has 2 O at 1.41 to 1.47 Å.", "At a charge of +4 it can rearrange, but the best such structure that was found misses being stable by 0.77 eV where it comes nearest: one O atom nearby moves 2.6 Å, into the empty site, and then has 2 O at 1.32 Å.", "At a charge of −1 the run of a structure that isn't among the stable ones in r²SCAN didn't finish soundly, and is left out.", "The defect's own relaxation in HSE06 gained 0.30 eV at +4, 0.09 eV at +3, 0.09 eV at +2, 0.06 eV at +1, 0.03 eV at 0, 0.02 eV at −1 and 0.01 eV at −2. With self-interaction taken out, the study in r²SCAN traps a hole 1.62 eV from the valence-band top, at a charge of −1. Methods can differ by half an eV or more on such a carrier, even on one structure.", "The following capture's numbers are only for information, and aren't settled, since one of its two states isn't counted as stable. At a charge of 0 the defect can capture an electron from the conduction-band bottom, which frees 4.71 eV. The atoms then move, by 7.6 amu^½ Å in mass-weighted distance, and give 3.85 eV to phonons, so the emission peaks at 0.85 eV. Of that relaxation, 0.27 eV is the correction for the cell's size, mostly for the ions' polarisation beyond it. The motion and its forces are only those within the cell. By the forces that set off that motion, the phonons' mean energy is 47 meV, and so the Huang–Rhys factor is 82. That makes the band 1.00 eV wide at half its height in the cold, and 1.18 eV at 300 K. The two states' parabolas cross 0.05 eV up, which is the classical barrier to capture without light. Any error in HSE06's gap passes into these energies. This capture is at the level (0/−1), 1.33 eV above the valence-band top and 4.71 eV below the conduction-band bottom. That isn't among the levels above, since the state at a charge of −1 misses being stable by 0.08 eV where it comes nearest. In that state, with one unpaired electron and 66% of the atoms' spin on one O, its 6 nearest O (at first 2.07 to 2.15 Å away) move by 0.1 to 0.3 Å outwards.", "The levels on the other site are only for information, and are from r²SCAN's energies in the first supercell, counted from HSE06's valence-band top. On Mg2 it costs as much in mid-gap, and has (+3/+2) at 0.59 eV; (+2/−1) unsettled at 0.99 eV; (−1/−2) at 2.28 eV. Another site is within 0.1 eV of the cheapest somewhere in the gap, and its deepest level may differ from the reported site's by over 0.25 eV, so the real crystal may have both sites' levels. So a lower state on another site may have been missed.", "The charge +2 is stable by only 0.09 eV, which is within this method's error, so it may not be stable at all. The larger supercell raises the level (+3/+2) by 0.12 eV, or 2% of the gap. That move may be false, since the charge +3 wasn't run there and got no change. In the study in r²SCAN, the last hole at a charge of +2 is bound hardly more deeply, if at all, than one that traps itself in the perfect crystal, which gains 0.86 eV with its self-interaction avoided. So it may belong or pass to the host, and that charge may not be stable. In such a compound of Ta, HSE06's gap may be too wide as well as too narrow, and the levels' depths err with it."]}, "run_times": {"this_property": ["Our DFT code, HSE06 single point with band energies (30 atoms, 36 k-points, bands at 3 k-points): 1.7 min on 16 vCPUs (AMD EPYC).", "Our DFT code, r²SCAN single point with band energies (30 atoms, 72 k-points, bands at 4 k-points): 19 s on 4 vCPUs (Intel Xeon 6975P-C).", "Our DFT code, r²SCAN DFPT Γ-point phonons, permittivity and Born charges with their ground state (30 atoms, 36 k-points, further k-points of its own for the field's response): 61 s on 16 vCPUs (AMD EPYC).", "pydefect, finite-size charge corrections, 117 runs: 2 to 8 s each on 4 vCPUs, summing to 5.6 min.", "Its runs, timed or not, include those on the perfect crystal, and the semilocal search for the defect's structures."]}}